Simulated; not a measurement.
{"material": "amorphous SiO₂/largely crystalline HfO₂ with an oxide layer of 75% Zr and 25% Sn", "family": "dipole layers between amorphous silica and largely crystalline hafnia", "design": {"dopant": "Zr", "codopant": "Sn", "share": 25}, "added_cations_1e14_per_cm2": {"Sn": 1.81, "Zr": 5.44}, "method": "Learned potentials made this structure. NEP89 quenched the two films, and PET-MAD relaxed them, and then, with every mass set to 25 u, melted the middle of the stack at 5000 K, held it at 3200 K for 4.5 ps, cooled it to 1400 K in 9 ps and then to 100 K, and relaxed it. r²SCAN at 500 eV (PAW, Γ point, dipole correction) then relaxed it for up to 12 steps, towards 0.12 eV/Å. Atoms tagged 0 stayed where the potentials put them, and those tagged 2 moved as one body. The undoped stacks' and crystalline oxides' values were calculated beforehand in the DFT code, with the same PAW files. A threshold shift is the vacuum step of a blank, which is the same stack with a layer of HfO₂, less this stack's.", "check_against_measurements": "This method missed its check: for six elements, differences between mean shifts were 0.32 V off, where 0.25 was allowed and predicting no change gives 0.44. That supports a large change's direction, and not its size. The other quantities are unchecked. No measured shift was compared for Sn. No measured shift was compared for Zr.", "limits": "There is no silicon channel, gate metal or fixed charge, and the layer was put at the interface by hand. The potentials have no explicit long-range electrostatics. PET-MAD's energies favour large dipoles more than r²SCAN's do, so it probably exaggerates differences between layers. The slab's free faces can set its gap. The melt's height is fixed by an assumed volume for each oxide, which the added thickness mostly repeats.", "note": "This is one small glass. Its step scatters from glass to glass by 0.6 to 1.2 V, depending on the layer, so only the mean of many is a prediction. A state's shares are as the DFT code divides it among the atoms, and another division would give other shares.", "zero_of_the_shifts": "The blank only adds HfO₂ to HfO₂, which should shift nothing, yet its vacuum step lies 0.26 ± 0.05 V from that of the stack with no layer, for an unknown cause. So the zero of these shifts is unsure by about that much, and those from the blank were mostly more negative than the measured ones. This layer's mean shift is negative from the blank and positive from the stack with no layer, so the calculation doesn't show which way it moves a threshold.", "threshold_shift_of_all_cells_V": {"mean": -0.15, "standard_error": 0.069, "cells": 124, "mean_from_the_stack_with_no_layer": 0.107}, "r2SCAN": {"vacuum_step_hafnia_less_silica_eV": -1.348, "slab_gap_eV": 3.916, "highest_filled_state_shares": {"O": 0.96, "Si": 0.01, "Hf": 0.01, "Zr": 0.02, "Sn": 0.0}, "lowest_empty_state_shares": {"O": 0.53, "Si": 0.02, "Hf": 0.07, "Zr": 0.09, "Sn": 0.29}, "threshold_shift_V": -0.222, "largest_force_left_eV_per_angstrom": 1.126, "dopants": {"Sn": {"effective_coordination_number": 5.0, "oxygen_bond_angstrom": 2.035, "share_of_its_oxygens_on_Si": 0.22, "share_of_its_oxygens_on_Hf": 0.44}, "Zr": {"effective_coordination_number": 4.98, "oxygen_bond_angstrom": 2.062, "share_of_its_oxygens_on_Si": 0.28, "share_of_its_oxygens_on_Hf": 0.44}}, "Si_O_Si_bridges": 44, "oxygens_on_one_Si": 8, "O_O_bonds": 0}, "structure_from_the_learned_potentials": {"cell_angstrom": [10.5, 10.5, 29.0], "elements": "O Si Si O O Si Si O O Si O O O O O O Si Si O O O O O Si O O O O O Si O O Si Si Si O O O O O Si O Si O O Si O Si O O O O O O Si Si Si O Si O Si O O O O O Si Si Si O O O O O O O Hf O O Hf Hf O Hf O Hf O O Hf O O O Hf O O Hf O Hf O O Hf O O O O Hf O O O Hf Hf O O O Hf O Hf O Hf O O O Hf O Hf O Hf O O O Hf O O Hf O O Hf O Hf O O O Hf O O Zr Zr Sn O Zr O O O O O O O O Zr O Zr O O O O Zr O Sn O", "tags": "011101101001001000001100111100000101100011010011010001100011010011011000122121121211212112122221111211222212211222212111211221121211122122112122111111111111111111111111", "positions_angstrom": [[3.617, 1.126, 7.337], [0.051, 1.988, 11.366], [7.893, 0.918, 11.803], [7.91, 1.021, 10.154], [2.63, 7.328, 5.51], [6.712, 4.696, 10.861], [2.973, 1.422, 11.458], [6.095, 4.151, 5.747], [9.426, 1.206, 12.247], [1.507, 3.139, 6.133], [9.418, 0.23, 5.964], [1.946, 7.988, 10.057], [2.141, 4.634, 5.894], [0.182, 6.115, 5.956], [6.243, 3.277, 10.162], [10.441, 2.784, 5.8], [6.279, 2.517, 5.937], [1.749, 6.162, 6.286], [7.219, 9.412, 6.816], [8.988, 1.961, 7.887], [3.421, 10.412, 11.894], [9.448, 9.597, 19.892], [2.459, 2.173, 5.236], [8.832, 9.543, 6.916], [6.484, 4.517, 12.439], [5.472, 8.192, 11.22], [8.047, 7.775, 10.628], [1.872, 2.381, 16.025], [9.32, 8.074, 6.52], [2.61, 7.685, 8.606], [4.846, 8.746, 6.277], [6.202, 2.205, 7.536], [6.778, 5.261, 6.738], [7.011, 8.377, 11.802], [9.443, 6.507, 6.892], [10.484, 1.351, 9.869], [7.065, 1.992, 12.689], [1.699, 2.822, 7.728], [9.465, 6.393, 8.523], [7.808, 2.2, 5.486], [1.289, 7.525, 11.487], [5.775, 5.882, 10.337], [3.26, 8.761, 6.053], [10.364, 6.703, 11.089], [5.09, 1.649, 5.221], [9.194, 1.832, 6.262], [3.042, 1.636, 9.855], [2.534, 9.667, 13.065], [9.324, 9.931, 8.415], [8.275, 5.178, 10.596], [3.969, 6.852, 8.919], [2.619, 8.9, 7.531], [6.53, 4.688, 8.237], [1.232, 8.921, 12.334], [7.229, 3.451, 13.432], [3.077, 2.262, 8.364], [6.088, 8.315, 7.183], [6.265, 6.781, 6.693], [9.014, 6.558, 10.114], [0.024, 3.588, 11.417], [3.602, 1.123, 5.706], [3.66, 2.571, 12.381], [8.343, 5.433, 6.393], [1.749, 6.509, 7.894], [7.349, 9.931, 12.088], [7.132, 7.624, 13.225], [5.746, 3.326, 8.614], [9.147, 0.913, 9.102], [5.264, 7.316, 9.851], [5.972, 8.356, 8.816], [3.092, 10.142, 5.203], [4.138, 3.494, 8.464], [0.31, 9.511, 15.522], [0.28, 7.818, 21.773], [0.329, 9.569, 23.728], [6.128, 9.553, 15.376], [1.695, 9.567, 22.253], [4.16, 1.227, 18.009], [1.071, 4.012, 14.171], [6.944, 2.561, 22.272], [0.093, 7.85, 19.697], [5.533, 0.816, 21.783], [8.256, 2.533, 18.206], [6.74, 4.076, 17.803], [9.536, 4.312, 23.364], [1.496, 9.483, 20.125], [8.388, 9.565, 23.793], [0.194, 4.227, 19.69], [9.826, 5.823, 16.867], [8.055, 4.31, 21.985], [9.547, 2.418, 19.76], [6.944, 6.062, 22.271], [3.131, 9.566, 23.788], [8.39, 6.065, 23.793], [1.695, 2.566, 22.251], [6.756, 9.611, 20.064], [5.398, 7.89, 19.621], [1.318, 4.075, 17.984], [6.624, 0.677, 17.887], [6.947, 9.563, 22.267], [4.198, 2.656, 19.99], [4.431, 1.788, 15.248], [5.574, 2.561, 23.744], [5.528, 4.31, 21.785], [1.694, 6.068, 22.253], [2.81, 7.818, 21.969], [8.472, 8.146, 16.475], [8.058, 7.813, 21.98], [9.534, 7.814, 23.363], [5.54, 4.136, 19.499], [6.448, 7.987, 17.955], [5.53, 7.806, 21.785], [8.388, 2.56, 23.797], [9.536, 0.814, 23.362], [5.575, 6.059, 23.744], [2.716, 9.035, 18.461], [0.278, 4.316, 21.772], [5.384, 0.872, 19.622], [8.769, 7.455, 19.037], [2.262, 0.436, 14.128], [0.331, 2.567, 23.729], [2.836, 2.667, 18.431], [6.783, 2.537, 19.988], [4.277, 4.315, 23.366], [5.573, 9.563, 23.734], [0.422, 4.23, 16.181], [1.021, 6.053, 20.123], [2.812, 0.815, 21.967], [8.754, 3.992, 13.573], [4.277, 7.814, 23.366], [6.309, 6.002, 19.947], [7.077, 5.874, 16.059], [0.1, 0.709, 19.568], [2.808, 4.319, 21.969], [0.33, 6.065, 23.73], [8.023, 9.411, 18.358], [0.283, 0.821, 21.771], [4.278, 0.814, 23.364], [9.982, 6.619, 14.1], [1.542, 2.568, 20.084], [8.061, 0.813, 21.977], [8.027, 6.041, 17.816], [3.132, 2.566, 23.78], [3.131, 6.068, 23.785], [6.735, 7.718, 15.172], [5.04, 0.361, 16.332], [2.929, 2.693, 14.229], [4.21, 4.164, 17.856], [10.321, 4.986, 12.886], [1.538, 0.744, 18.09], [1.687, 6.385, 15.687], [1.441, 1.481, 11.951], [9.422, 3.087, 16.68], [3.254, 9.74, 16.606], [6.479, 3.48, 14.856], [3.724, 4.481, 14.73], [8.882, 4.617, 18.997], [3.049, 6.486, 14.32], [3.69, 7.373, 18.798], [10.408, 7.582, 15.792], [3.26, 8.459, 13.846], [4.245, 9.692, 19.685], [0.924, 8.18, 17.907], [4.895, 6.636, 15.271], [5.404, 4.66, 16.008], [1.947, 6.362, 12.441], [1.578, 0.351, 16.049], [9.16, 0.64, 18.004]]}, "structure_after_r2SCAN": {"cell_angstrom": [10.5, 10.5, 29.0], "elements": "O Si Si O O Si Si O O Si O O O O O O Si Si O O O O O Si O O O O O Si O O Si Si Si O O O O O Si O Si O O Si O Si O O O O O O Si Si Si O Si O Si O O O O O Si Si Si O O O O O O O Hf O O Hf Hf O Hf O Hf O O Hf O O O Hf O O Hf O Hf O O Hf O O O O Hf O O O Hf Hf O O O Hf O Hf O Hf O O O Hf O Hf O Hf O O O Hf O O Hf O O Hf O Hf O O O Hf O O Zr Zr Sn O Zr O O O O O O O O Zr O Zr O O O O Zr O Sn O", "tags": "011101101001001000001100111100000101100011010011010001100011010011011000122121121211212112122221111211222212211222212111211221121211122122112122111111111111111111111111", "positions_angstrom": [[3.617, 1.126, 7.337], [0.1, 1.815, 11.344], [8.033, 0.73, 11.794], [8.004, 0.965, 10.168], [2.63, 7.328, 5.51], [6.745, 4.632, 10.866], [3.034, 1.243, 11.372], [6.095, 4.151, 5.747], [9.589, 0.898, 12.212], [1.507, 3.139, 6.133], [9.418, 0.23, 5.964], [1.906, 7.948, 10.029], [2.141, 4.634, 5.894], [0.182, 6.115, 5.956], [6.239, 3.238, 10.159], [10.441, 2.784, 5.8], [6.279, 2.517, 5.937], [1.749, 6.162, 6.286], [7.219, 9.412, 6.816], [8.988, 1.961, 7.887], [3.293, 10.147, 11.536], [9.3, 9.079, 19.57], [2.459, 2.173, 5.236], [8.832, 9.543, 6.916], [6.749, 4.401, 12.449], [5.463, 8.178, 11.192], [8.002, 7.691, 10.61], [1.505, 1.95, 15.455], [9.32, 8.074, 6.52], [2.61, 7.685, 8.606], [4.846, 8.746, 6.277], [6.202, 2.205, 7.536], [6.778, 5.261, 6.738], [6.984, 8.263, 11.815], [9.443, 6.507, 6.892], [10.608, 1.201, 9.841], [7.279, 1.861, 12.636], [1.699, 2.822, 7.728], [9.465, 6.393, 8.523], [7.808, 2.2, 5.486], [1.248, 7.356, 11.39], [5.77, 5.84, 10.406], [3.26, 8.761, 6.053], [10.321, 6.61, 10.992], [5.09, 1.649, 5.221], [9.194, 1.832, 6.262], [3.012, 1.602, 9.816], [2.657, 9.332, 12.816], [9.324, 9.931, 8.415], [8.274, 5.098, 10.482], [3.969, 6.852, 8.919], [2.619, 8.9, 7.531], [6.53, 4.688, 8.237], [1.2, 8.678, 12.335], [7.409, 3.266, 13.435], [3.077, 2.262, 8.364], [6.088, 8.315, 7.183], [6.265, 6.781, 6.693], [8.965, 6.504, 10.069], [-0.213, 3.376, 11.316], [3.602, 1.123, 5.706], [3.93, 2.176, 12.352], [8.343, 5.433, 6.393], [1.749, 6.509, 7.894], [7.416, 9.791, 12.096], [7.041, 7.424, 13.176], [5.746, 3.326, 8.614], [9.214, 0.903, 9.09], [5.278, 7.282, 9.846], [5.972, 8.356, 8.816], [3.092, 10.142, 5.203], [4.138, 3.494, 8.464], [0.09, 9.214, 15.155], [0.128, 7.313, 21.419], [0.176, 9.064, 23.374], [5.988, 9.357, 15.041], [1.542, 9.062, 21.899], [3.92, 0.681, 17.757], [1.138, 3.913, 13.918], [6.791, 2.056, 21.918], [-0.064, 7.355, 19.35], [5.38, 0.311, 21.429], [8.025, 1.983, 17.96], [6.576, 3.597, 17.529], [9.383, 3.807, 23.01], [1.344, 8.99, 19.763], [8.235, 9.06, 23.439], [0.075, 3.701, 19.316], [9.746, 5.346, 16.501], [7.902, 3.806, 21.631], [9.413, 1.896, 19.461], [6.791, 5.557, 21.917], [2.978, 9.061, 23.434], [8.237, 5.56, 23.439], [1.542, 2.062, 21.896], [6.595, 9.121, 19.729], [5.239, 7.42, 19.235], [1.08, 3.48, 17.563], [6.421, 0.313, 17.572], [6.794, 9.058, 21.913], [4.044, 2.172, 19.669], [4.26, 1.796, 15.319], [5.421, 2.056, 23.39], [5.375, 3.805, 21.431], [1.541, 5.563, 21.899], [2.657, 7.313, 21.615], [8.345, 7.822, 16.237], [7.906, 7.308, 21.626], [9.381, 7.309, 23.009], [5.378, 3.676, 19.203], [6.164, 7.749, 17.533], [5.377, 7.302, 21.43], [8.236, 2.056, 23.443], [9.383, 0.309, 23.008], [5.422, 5.554, 23.39], [2.589, 8.593, 18.102], [0.126, 3.811, 21.418], [5.205, 0.375, 19.312], [8.583, 6.94, 18.7], [2.501, 0.012, 13.948], [0.178, 2.062, 23.375], [2.696, 2.222, 18.117], [6.614, 2.046, 19.693], [4.124, 3.81, 23.011], [5.42, 9.058, 23.38], [0.035, 3.625, 15.719], [0.867, 5.547, 19.739], [2.659, 0.31, 21.613], [8.949, 3.738, 13.723], [4.124, 7.309, 23.011], [6.155, 5.551, 19.582], [6.939, 5.5, 15.842], [-0.053, 0.196, 19.218], [2.655, 3.814, 21.615], [0.177, 5.56, 23.376], [7.873, 8.935, 18.03], [0.13, 0.316, 21.417], [4.126, 0.309, 23.01], [9.81, 6.381, 13.822], [1.416, 2.085, 19.742], [7.908, 0.308, 21.623], [7.996, 5.449, 17.5], [2.979, 2.061, 23.426], [2.978, 5.563, 23.431], [6.523, 7.466, 15.112], [4.865, 0.072, 16.026], [2.86, 2.476, 14.004], [4.028, 3.77, 17.616], [10.41, 4.874, 12.672], [1.355, 0.33, 17.695], [1.68, 6.504, 15.337], [1.548, 1.589, 12.013], [9.079, 2.539, 16.4], [3.122, 9.321, 16.26], [6.507, 3.155, 14.726], [3.717, 4.249, 14.39], [8.738, 4.052, 18.702], [3.06, 6.244, 14.083], [3.537, 6.914, 18.403], [10.295, 7.282, 15.52], [3.52, 8.081, 13.327], [4.068, 9.186, 19.4], [0.739, 7.789, 17.572], [4.766, 6.34, 15.201], [5.274, 4.253, 15.796], [1.855, 6.088, 12.227], [1.445, -0.063, 15.677], [8.978, 0.139, 17.71]]}, "run_times": ["melt and quench of 2 cells with the learned potential PET-MAD, 64 runs (168 atoms): 4,384 to 7,392 s each on 4 vCPUs (AMD EPYC).", "r²SCAN relaxation, 128 runs (168 atoms): 112 to 1,447 s each on 16 vCPUs (AMD EPYC, Intel Xeon).", "HSE06 single point, 4 runs (168 atoms): 461 to 690 s each on 16 vCPUs (AMD EPYC, Intel Xeon)."]}